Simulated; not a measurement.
{"formula": "Ba2GeS4", "space_group": "Pnma", "property": "lattice thermal conductivity", "of": {"temperature_K": 600}, "method": {"name": "the phonons' Boltzmann equation with three-phonon, four-phonon and isotope scattering, and wave-like tunnelling between branches, on forces from r²SCAN+rVV10", "program": "The DFT code, phono3py 4.13 and FourPhonon 1.3, with our own scripts for the force constants", "known_error": "In our tests near 300 K, some in PBEsol, crystals that were too anharmonic for this method or had imaginary modes came out at 0.3 to 4 times the measured value."}, "notes": ["An element's sites are numbered in the order in which the structure lists them.", "Wavevectors q are in the reciprocal axes of the conventional cell.", "The remaining notes are on the crystal's structure and ground state.", "A real form can lie above another if it is made at high pressure or temperature. DFT can also misrank two forms, as r²SCAN puts rutile above anatase, and hcp Co above bcc.", "The gap in r²SCAN+rVV10 is typically 20 to 30% too narrow, by our tests."], "caution": "Some of these results are doubtful; see the notes after them.", "structure": {"cell": {"a": 8.963, "b": 6.831, "c": 12.279}, "sites": [["Ba", "4c", 0.0186, 0.25, 0.1704], ["Ba", "4c", 0.3738, 0.25, 0.9179], ["Ge", "4c", 0.2725, 0.25, 0.5754], ["S", "4c", 0.0161, 0.25, 0.9048], ["S", "4c", 0.1877, 0.25, 0.4062], ["S", "8d", 0.1743, 0.5131, 0.6471]], "relaxed_in": "r²SCAN+rVV10", "starting_structure": "a measured one from the Crystallography Open Database"}, "values": {"conductivity_W_per_m_K": null}, "ground_state": {"method": "r²SCAN+rVV10", "program": "dft", "energy_above_hull_meV_per_atom": 15, "magnetic_order": "none"}, "notes_on_the_results": {"notes": ["The conductivity isn't settled, since at 600 K the calculated widths of its phonons are on average 19.3% of their frequencies, counting none as over 100%, and we trust this perturbation theory only up to 8%. Without four-phonon scattering, whose calculated rates are unsure once they are so high, the mean width would be 12.3%. The fitted force constants give no imaginary phonon.", "The solution itself came to 0.34 W/(m K), as a mean over directions. That and the figures below may be far off, and count as no values. In our tests, crystals that were too anharmonic mostly came out at 0.4 to 0.9 times their measured conductivities, but CuI at 4 times. The force constants were fitted to the forces in 50 randomly displaced supercells, with Born charges found by perturbation theory with r²SCAN.", "By direction, the solution came to 0.38 W/(m K) along a, 0.37 along b and 0.28 along c.", "The heat capacity is 1.51 MJ/(m³ K). In displacements as large as classical thermal motion's, the cubic forces are 28% of the harmonic ones. The strongest bonds set that figure, which says little of a loosely held atom. Over all the modes, most of which carry little heat, the phonons' widths are on average 19.3% of their frequencies, and would be 12.3% without four-phonon scattering. Four-phonon collisions make 31% of the scattering of those that carry the heat.", "Half of the heat is carried by phonons below 37 cm⁻¹, and nine tenths below 203, in a spectrum that reaches 444 and whose widest gap runs from 243 to 377. Half is carried by free paths of over 1.0 nm, in modes that hold 1.3% of the heat capacity. Half is carried by phonons that are faster than 1.5 km/s, and half by those that live longer than 0.68 ps. These medians follow whichever modes still carry the heat, so more scattering can raise them.", "By frequency, in steps of 50 cm⁻¹ from zero, the shares of the heat are 61, 16, 9, 3, 5, 0, 0 and 2%, with 4% above 400. By branch, counted from the lowest at each wavevector, the first 6 carry 15, 20, 12, 4, 4 and 4%, and the other 78 together 42%.", "These are the 8 modes with the largest shares of the heat on this mesh of 175 wavevectors, each with its number of equivalent wavevectors, its frequency, speed and lifetime, and their joint share: branch 3 at q = (0, 0, 1/5), ×2, 18 cm⁻¹, 3.0 km/s, 6.8 ps, 5.0%; branch 2 at q = (0, 0, 1/5), ×2, 9 cm⁻¹, 1.6 km/s, 20 ps, 4.2%; branch 1 at q = (1/5, 0, 0), ×2, 13 cm⁻¹, 1.8 km/s, 8.3 ps, 3.7%; branch 2 at q = (0, 1/7, 0), ×2, 16 cm⁻¹, 2.2 km/s, 4.5 ps, 2.8%; branch 2 at q = (0, 1/7, 1/5), ×4, 18 cm⁻¹, 2.0 km/s, 3.3 ps, 2.7%; branch 2 at q = (1/5, 0, 0), ×2, 17 cm⁻¹, 2.1 km/s, 4.4 ps, 2.6%; branch 3 at q = (0, 1/7, 0), ×2, 29 cm⁻¹, 3.6 km/s, 1.3 ps, 2.0%; branch 2 at q = (1/5, 0, 1/5), ×4, 18 cm⁻¹, 1.8 km/s, 3.0 ps, 2.0%. The modes nearest Γ also stand for the longer waves that the mesh misses, so their shares, and those of the lowest frequencies, depend on the mesh. The four-phonon rates are sampled at random, so the lifetime and share of a mode that is scattered mostly that way can be far off.", "It would be 16% higher without four-phonon scattering, the same with one isotope of each element, and the same by relaxation times, which treat every collision as resisting the flow. Tunnelling between modes gives 70% of it, or 0.24 W/(m K), which is left out of the shares of the heat above. Our own correction for the longest sound waves, which phono3py's mesh samples poorly, gives 4% of the conductivity. In grains of 100 nm, whose walls scatter every phonon, it is 0.34 W/(m K), or 100% as much. Of the heat in those grains, tunnelling aside, half is carried below 38 cm⁻¹ and nine tenths below 205, and the lowest three branches carry 44%. With the bulk crystal's tunnelling, the conductivity within such a grain is 0.37 W/(m K) along a, 0.37 along b and 0.27 along c. Tunnelling isn't calculated again for the mean values without four-phonon scattering, with one isotope of each element and in grains, but is held at 0.24 W/(m K).", "By the fitted force constants, the lowest optical mode at Γ is 27 cm⁻¹, moving the atoms mostly along a, with 55% of its kinetic energy on Ba (42% on Ba2 and 13% on Ba1), 30% on S (16% on S3) and 15% on Ge; and the lowest mode of the waves that double the cell, at q = (0, 0, 1/2), is 17 cm⁻¹, moving the atoms mostly along b, with 59% of its kinetic energy on Ba (34% on Ba2 and 24% on Ba1), 28% on S (15% on S3) and 13% on Ge. Under 40 cm⁻¹ the fit can be off by tens of cm⁻¹, and can hide a weak instability.", "At 600 K its phonons are strongly damped. Heat then also shifts their frequencies, which is left out, and can change the value by a third or more.", "A separate calculation of its harmonic spectrum, by frozen waves, found no imaginary mode at its own wavevectors.", "The remaining notes are on the crystal's structure and ground state.", "The crystal lies 15 meV per atom above another structure of this formula, one built by analogy with a form of Sr₂GeS₄, in space group P2_1/m."]}, "run_times": {"this_property": ["Drawing of randomly displaced supercells: 2 s on 4 vCPUs (AMD EPYC).", "r²SCAN+rVV10 single point, 54 runs: from 16 s (84 atoms, 4 k-points) to 2.0 min (140 atoms, 2×2×2 k-mesh) on 16 vCPUs (AMD EPYC), summing to 28 min.", "r²SCAN DFPT permittivity and Born charges with their ground state (28 atoms, 24 k-points, further k-points of its own for the field's response): 2.8 min on 16 vCPUs (AMD EPYC).", "phono3py and FourPhonon, phonon Boltzmann transport with three-phonon scattering and randomly sampled four-phonon processes, after a fit of force constants to given forces (28 atoms, 175 three-phonon q-points): 6.2 min on 16 vCPUs (AMD EPYC).", "Together these used 9.8 vCPU-hours."]}}